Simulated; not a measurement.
{"material": "amorphous Ni₅₀Ta₃₀B₂₀", "nominal_atomic_percent": {"B": 20.0, "Ni": 50.0, "Ta": 30.0}, "how_its_cells_were_made": "The learned potential PET-MAD-S 1.6 cooled 6 melts of about 100 atoms (starting temperature 4100 to 4400 K) at 110 to 120 K/ps, with its pressure corrected to DFT's, to 45% of their starting temperature, and then to 300 K in a few ps. VASP, in r²SCAN at one k-point, without spin, then relaxed each glass's atoms and volume at 0 K. So fast a quench leaves more disorder than a real glass has, and the composition may really crystallise or unmix.", "cell": "Number 6 of 6. One cell's values scatter about the glass's.", "atoms_in_the_cell": {"B": 20, "Ni": 50, "Ta": 30}, "structure": {"method": "A learned potential's quench, relaxed in r²SCAN by VASP.", "cubic_cell_side_angstrom": 10.564, "positions_angstrom": {"B": [[9.01, 7.0, 9.36], [2.65, 2.62, 2.58], [7.24, 3.79, 8.15], [9.67, 8.86, 3.05], [6.06, 0.69, 7.43], [2.41, 5.16, 4.66], [0.96, 8.26, 0.71], [3.77, 4.95, 10.09], [2.79, 1.55, 9.44], [3.4, 10.2, 2.84], [2.3, 0.56, 6.29], [6.16, 4.14, 9.49], [7.84, 5.29, 4.57], [7.91, 0.03, 7.32], [5.42, 7.59, 0.55], [1.04, 6.69, 1.67], [10.43, 10.34, 3.48], [0.15, 8.22, 6.7], [6.73, 6.33, 0.9], [5.37, 8.12, 5.51]], "Ni": [[9.4, 6.53, 5.77], [0.22, 3.74, 10.39], [3.22, 4.02, 6.13], [9.71, 5.46, 8.06], [4.29, 8.73, 1.85], [1.55, 3.03, 4.34], [5.59, 2.51, 3.46], [6.57, 6.33, 5.84], [4.23, 3.0, 9.97], [0.55, 1.25, 9.5], [9.99, 6.91, 3.39], [4.8, 6.1, 1.79], [9.44, 1.42, 3.1], [2.93, 6.61, 3.2], [5.43, 5.98, 9.9], [8.28, 4.4, 6.38], [1.39, 2.28, 6.86], [4.59, 8.75, 9.74], [2.77, 8.28, 8.29], [10.11, 8.94, 5.02], [6.68, 7.97, 2.03], [9.81, 2.44, 5.66], [6.04, 4.99, 3.69], [9.53, 4.42, 4.18], [3.2, 5.99, 8.47], [7.2, 7.73, 9.9], [6.65, 9.45, 6.14], [1.14, 6.73, 7.47], [1.77, 0.78, 2.56], [7.73, 2.74, 4.44], [7.33, 5.86, 8.14], [1.28, 7.04, 5.03], [7.61, 2.02, 7.04], [4.54, 0.5, 9.33], [1.8, 9.16, 6.14], [5.85, 1.21, 5.53], [10.07, 5.27, 1.6], [4.94, 4.48, 7.97], [3.52, 8.82, 4.41], [6.47, 9.72, 8.55], [9.1, 2.15, 0.26], [8.08, 9.87, 2.47], [7.87, 5.87, 2.49], [1.03, 5.2, 3.37], [8.37, 3.63, 2.22], [2.07, 2.2, 0.59], [5.21, 7.18, 3.84], [2.21, 0.11, 8.21], [0.85, 0.71, 4.87], [3.72, 4.1, 3.57]], "Ta": [[0.52, 6.17, 9.94], [7.77, 7.87, 4.26], [4.04, 2.05, 7.42], [0.62, 4.64, 6.14], [3.5, 1.38, 4.49], [5.47, 7.47, 7.83], [3.0, 7.15, 0.25], [2.52, 10.05, 0.25], [5.87, 3.98, 1.27], [0.38, 8.86, 9.13], [8.72, 10.53, 9.49], [8.34, 0.27, 4.97], [4.2, 9.78, 6.76], [1.47, 8.7, 2.92], [5.84, 3.77, 5.76], [8.24, 4.89, 10.34], [2.47, 4.66, 1.35], [10.35, 10.37, 1.14], [7.26, 1.52, 1.91], [6.63, 1.94, 9.6], [10.34, 0.17, 7.09], [5.66, 10.04, 3.63], [9.57, 2.91, 8.27], [0.3, 2.99, 2.19], [3.62, 6.6, 5.94], [6.27, 9.91, 0.54], [4.36, 1.34, 1.49], [9.21, 7.72, 1.04], [8.51, 8.27, 7.42], [2.04, 3.78, 8.77]]}}, "density": {"method": "The volume that VASP's r²SCAN gave after the learned potential's quench.", "known_error": "Against 31 measured amorphous metals it was 3% high on average, and its root-mean-square error in a change was 9%.", "g_per_cm3": 12.1}, "resistivity": {"method": "Calculated by the Kubo–Greenwood formula, in r²SCAN without spin, by our plane-wave PAW DFT code, at 500 eV on a shifted 3×3×3 mesh. The formula's delta function is broadened to a half-width of 0.1 eV at 1/e of its height. The conductivity is averaged over the axes. The structure is VASP's relaxed one, with no thermal motion, so the temperature enters only by the Fermi function. Spin–orbit coupling, localisation beyond the cell, and a real sample's impurities, voids and surfaces are left out.", "known_error": "It narrowly missed our bar on 93 measured amorphous metals with under 40% of Mn, Fe and Co. It was about 10% low on average, and the root-mean-square error of the logarithm was 26% (32% among films), against 53% for one constant. By a split made afterwards, the 71 that are based on transition metals give 21% against 28%, with 83% of clearly different pairs in the right order, where our bar is 85%. All ten that measure over 300 µΩ cm came out at 0.4 to 0.7 of that. Only one of the 93 held nitrogen, and none was a boride or phosphide of an early transition metal.", "at_300_k_microohm_cm": 182.0, "at_other_broadenings_microohm_cm": {"0.05 eV": 204.0, "0.2 eV": 174.0, "0.4 eV": 171.0}, "notes_on_the_results": {"cautions": ["Among the checked alloys that were calculated at 100 to 200 µΩ cm, one constant did as well as this method (22%), so a small difference from another such alloy may not be real."]}}, "density_of_states": {"method": "Our sums over the same levels, in r²SCAN without spin, by our plane-wave PAW DFT code, each broadened by exp(−x²/s²) with s = 0.15 eV, and counting both spins.", "known_error": "It wasn't checked against measurements. A measured Sommerfeld coefficient is larger than the bare one, by the electrons' coupling to vibrations and spins.", "at_the_fermi_level_per_ev_and_atom": 0.6}, "run_times": ["r²SCAN ground state and Kubo–Greenwood sums in our DFT code (100 atoms): 200 s on 16 vCPUs (AMD EPYC)."]}